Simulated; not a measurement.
{"formula": "Li(NH3)BH4", "space_group": "Pnma", "property": "refractive index and optical absorption", "method": {"name": "r²SCAN+rVV10 by independent particles, moved to HSE06's gap, without excitons, local fields, phonons or spin–orbit coupling", "program": "dft", "known_error": "In our tests on 54 crystals with direct gaps over 1.2 eV, it missed the refractive index measured below the gap by 3% on average, while Abbe numbers were about a quarter too high, and absorption near the edge was often only half the measured."}, "notes": ["Local fields would lower the index and the absorption most for light polarised perpendicular to its chains.", "The onsets share the error of HSE06's gap. In our tests on 19 crystals other than halides to which it gave over 6 eV, HSE06 missed the measured gap, mostly an edge of absorption, by 0.65 eV on average, and was usually too narrow.", "The remaining notes are on the crystal's structure and ground state.", "The gap in r²SCAN+rVV10 is typically 20 to 30% too narrow, by our tests."], "values": {"refractive_index_at_long_wavelengths": 1.49, "electronic_permittivity": 2.21, "refractive_index_at_589_nm": 1.5, "refractive_index_at_589_nm_by_polarisation": {"along a": 1.49, "along b": 1.51, "along c": 1.5}, "birefringence_at_long_wavelengths": 0.022, "birefringence_at_589_nm": 0.022, "abbe_number": 55, "onset_of_direct_absorption_at_1_per_μm_eV": 7.42, "onset_above_band_gap_eV": 0.04, "onset_of_direct_absorption_at_10_per_μm_eV": 8.23, "direct_absorption_at_589_nm_per_μm": 0, "efficiency_of_an_ideal_solar_cell_0.5_μm_thick_by_direct_absorption_percent": 0.0}, "structure": {"cell": {"a": 5.673, "b": 4.392, "c": 14.001}, "sites": [["Li", "4c", 0.1235, 0.25, 0.0737], ["B", "4c", 0.0785, 0.25, 0.8998], ["N", "4c", 0.4235, 0.25, 0.15], ["H", "4c", 0.2629, 0.25, 0.9454], ["H", "4c", 0.3876, 0.25, 0.2212], ["H", "4c", 0.408, 0.25, 0.5459], ["H", "8d", 0.0291, 0.0666, 0.3616], ["H", "8d", 0.0714, 0.0261, 0.8487]], "relaxed_in": "r²SCAN+rVV10", "starting_structure": "a calculated one from the Materials Project"}, "ground_state": {"method": "r²SCAN+rVV10", "program": "dft", "energy_above_hull_meV_per_atom": 0, "magnetic_order": "none"}, "notes_on_the_results": {"notes": ["Every transition is moved up by 1.10 eV, which makes the least direct gap 7.38 eV, as in HSE06. That is also its band gap.", "The transition across r²SCAN+rVV10's least direct gap, at Γ, is allowed: its Kane energy 2|p|²/m is 1.45 eV, as a mean over polarisations (4.4 along a, 0.00 along b and 0.00 along c).", "Some polarisation reaches 1 per μm at 7.38 eV, and at 7.71 eV all of them do, a spread of 0.33 eV. By axis, it is first reached at 7.38 eV along a, 7.71 eV along b and 7.52 eV along c.", "Up to 14 eV, the mean ε₂, smoothed, has peaks of 3.9 at 10.0 eV and 2.9 at 12.6 eV."]}, "run_times": {"this_property": ["HSE06 single point with band energies, 2 runs (40 atoms, 18 k-points): 10 s (bands at 6 k-points) and 19 s (bands at 1 k-point) on 16 vCPUs.", "r²SCAN+rVV10 single point with independent-particle optics, 2 runs (40 atoms, 60 k-points): 10 s (1 k-point for the optics, 67 empty bands) and 86 s (95 empty bands) on 16 vCPUs (AMD EPYC).", "Together these used 33 vCPU-minutes."]}}